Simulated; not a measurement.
{"series": "The resistivity of foreign atoms on the Au site 2e (number 1) of AuAl", "what_changes": "the foreign element", "about": "These values are gathered from the members' own records, and the series may have further members that aren't given here. A pair of members is compared in the methods that have both. The methods disagree on it if two put it in opposite orders, each by more than any stated margin, and it's otherwise too close to tell if one is within that margin. Signs are counted likewise. A percentage is null where the mean size is within the margin. Agreement between methods doesn't show that they're right.", "quantities": [{"quantity": "the added resistivity in the dilute limit, in µΩ·cm per at.%, as a mean over directions", "methods_and_checks": ["The cold residual resistivity of a lone relaxed defect, by plane-wave PAW DFT, with no spin–orbit coupling. This method passed its lab check on elemental metals. The main method differed from the measured residual resistivities of 67 solutes and vacancies, in 12 elemental metals, by 30% on average, where our limit for passing is 35%. The 6 vacancies were off by a factor of 1.6 on average (5 too high), and the 12 solutes in cobalt by a factor of 1.6 on average (11 too low). The worst was a magnetic solute, too low by a factor of 4.9 in r²SCAN, but within a quarter in three other functionals. The main method differed from 6 less certain values, among them Ru's only two, by a factor of 2.3 on average. We found no measurement for Rh, Ir or a compound."], "members": [{"member": "C bound to a vacancy on the Au site 2e (number 1)", "note": "A host atom has moved 0.88 Å from its site, so the name says only how the defect began, and the method is less reliable for it. Even the large cell's outer half moves by 0.03 Å (rms), where under 0.01 is usual, so the defect's resistivity and energy may depend on the cell.", "r²SCAN": 29.2, "PBEsol": 28.0, "RPBE": 27.6, "LAK": 29.0}, {"member": "N near the Au site 2e (number 1), with its atom gone and one or more others displaced", "note": "A host atom has moved 1.62 Å from its site, so the method is less reliable for it.", "r²SCAN": 26.6, "PBEsol": 25.3, "RPBE": 24.8, "LAK": 26.6}, {"member": "O bound to a vacancy on the Au site 2e (number 1)", "r²SCAN": 18.3, "PBEsol": 17.5, "RPBE": 17.1, "LAK": 18.2}, {"member": "Cl bound to a vacancy on the Au site 2e (number 1)", "r²SCAN": 22.9, "PBEsol": 22.1, "RPBE": 21.5, "LAK": 22.6}], "agreement": {"margin": 0.1, "all methods": {"on_each_member's_sign": {"agree": 4, "disagree": 0}, "on_each_pair's_order": {"agree": 6, "disagree": 0}}, "PBEsol against r²SCAN": {"on_each_member's_sign": {"agree": 4, "disagree": 0}, "on_each_pair's_order": {"agree": 6, "disagree": 0}, "mean_difference": -1.02, "mean_absolute_difference_as_percent_of_the_mean_size": 4.2, "mean_absolute_difference_in_changes_between_members_as_percent_of_their_mean_size": 5.2}, "RPBE against r²SCAN": {"on_each_member's_sign": {"agree": 4, "disagree": 0}, "on_each_pair's_order": {"agree": 6, "disagree": 0}, "mean_difference": -1.5, "mean_absolute_difference_as_percent_of_the_mean_size": 6.2, "mean_absolute_difference_in_changes_between_members_as_percent_of_their_mean_size": 5.5}, "LAK against r²SCAN": {"on_each_member's_sign": {"agree": 4, "disagree": 0}, "on_each_pair's_order": {"agree": 6, "disagree": 0}, "mean_difference": -0.15, "mean_absolute_difference_as_percent_of_the_mean_size": 0.6, "mean_absolute_difference_in_changes_between_members_as_percent_of_their_mean_size": 2.7}}}]}